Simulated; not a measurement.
{"material": "amorphous SiO₂/largely crystalline HfO₂ with an oxide layer of 50% Al and 50% W", "family": "dipole layers between amorphous silica and largely crystalline hafnia", "design": {"dopant": "Al", "codopant": "W", "share": 50}, "added_cations_1e14_per_cm2": {"Al": 3.63, "W": 3.63}, "method": "Learned potentials made this structure. NEP89 quenched the two films, and PET-MAD relaxed them, and then, with every mass set to 25 u, melted the middle of the stack at 5000 K, held it at 3200 K for 4.5 ps, cooled it to 1400 K in 9 ps and then to 100 K, and relaxed it. r²SCAN at 500 eV (PAW, Γ point, dipole correction) then relaxed it for up to 12 steps, towards 0.12 eV/Å. Atoms tagged 0 stayed where the potentials put them, and those tagged 2 moved as one body. The undoped stacks' and crystalline oxides' values were calculated beforehand in the DFT code, with the same PAW files. A threshold shift is the vacuum step of a blank, which is the same stack with a layer of HfO₂, less this stack's.", "check_against_measurements": "This method missed its check: for six elements, differences between mean shifts were 0.32 V off, where 0.25 was allowed and predicting no change gives 0.44. That supports a large change's direction, and not its size. The other quantities are unchecked. Measured with Al alone, in other stacks: +40 mV for each 10¹⁴/cm² (Suarez-Segovia et al., IEEE Electron Device Letters), and +0.12 V for 0.56 nm of its oxide (Zheng et al., IEEE Transactions on Electron Devices, 2022). No measured shift was compared for W.", "limits": "There is no silicon channel, gate metal or fixed charge, and the layer was put at the interface by hand. The potentials have no explicit long-range electrostatics. PET-MAD's energies favour large dipoles more than r²SCAN's do, so it probably exaggerates differences between layers. The slab's free faces can set its gap. The melt's height is fixed by an assumed volume for each oxide, which the added thickness mostly repeats.", "note": "This is one small glass. Its step scatters from glass to glass by 0.6 to 1.2 V, depending on the layer, so only the mean of many is a prediction. A state's shares are as the DFT code divides it among the atoms, and another division would give other shares.", "zero_of_the_shifts": "The blank only adds HfO₂ to HfO₂, which should shift nothing, yet its vacuum step lies 0.26 ± 0.05 V from that of the stack with no layer, for an unknown cause. So the zero of these shifts is unsure by about that much, and those from the blank were mostly more negative than the measured ones.", "threshold_shift_of_all_cells_V": {"mean": 0.095, "standard_error": 0.073, "cells": 124, "mean_from_the_stack_with_no_layer": 0.362}, "r2SCAN": {"vacuum_step_hafnia_less_silica_eV": -2.216, "slab_gap_eV": 2.786, "highest_filled_state_shares": {"O": 0.95, "Si": 0.02, "Hf": 0.0, "W": 0.0, "Al": 0.03}, "lowest_empty_state_shares": {"O": 0.4, "Si": 0.0, "Hf": 0.05, "W": 0.55, "Al": 0.0}, "threshold_shift_V": 0.539, "largest_force_left_eV_per_angstrom": 0.083, "dopants": {"Al": {"effective_coordination_number": 3.86, "oxygen_bond_angstrom": 1.761, "share_of_its_oxygens_on_Si": 0.25, "share_of_its_oxygens_on_Hf": 0.5}, "W": {"effective_coordination_number": 4.26, "oxygen_bond_angstrom": 1.816, "share_of_its_oxygens_on_Si": 0.24, "share_of_its_oxygens_on_Hf": 0.53}}, "Si_O_Si_bridges": 41, "oxygens_on_one_Si": 14, "O_O_bonds": 0}, "structure_from_the_learned_potentials": {"cell_angstrom": [10.5, 10.5, 30.0], "elements": "O O O O Si O O Si Si Si O O Si O O O O Si Si O O O O O Si Si O Si O O O O O Si Si Si O Si Si Si Si O O O O O O Si O O O O O O O O O O Si Si Si O O Si O O Si O O O Si O O O Hf O O Hf O O O Hf O O Hf O Hf Hf O O O O Hf Hf Hf O O O Hf Hf O O O O O O O Hf Hf Hf Hf O O Hf Hf O O O O Hf O O Hf Hf O Hf O Hf O O O Hf O O O O O O Hf O O O O O W O O O W O Al Al O O O O W O O O Al O Al W O O O O O O", "tags": "01001011111001110110111010011010100000000111001001101010000100000110111021211212122221222112111221122222221111111222111112112112121212122222121111111111111111111111111111", "positions_angstrom": [[6.782, 2.084, 7.65], [9.337, 9.087, 10.806], [2.41, 1.189, 8.447], [6.141, 0.869, 5.41], [1.569, 5.948, 14.867], [6.708, 7.78, 6.678], [5.277, 7.303, 12.26], [10.402, 3.254, 17.004], [10.211, 5.201, 9.927], [4.303, 4.511, 14.588], [2.315, 3.17, 12.378], [4.824, 8.987, 5.531], [7.979, 6.825, 7.096], [4.864, 2.199, 12.133], [4.912, 6.166, 9.864], [9.84, 6.67, 10.46], [10.348, 5.186, 8.332], [2.333, 0.282, 9.878], [8.721, 7.76, 10.045], [9.706, 1.882, 8.052], [1.072, 0.333, 10.915], [7.245, 7.408, 10.604], [8.957, 4.217, 10.353], [5.014, 4.557, 7.847], [5.113, 0.817, 11.304], [10.426, 5.354, 6.716], [1.465, 5.712, 6.264], [0.966, 4.085, 12.385], [2.267, 9.251, 9.367], [2.702, 5.34, 8.542], [0.929, 4.699, 10.868], [10.083, 3.88, 6.16], [10.125, 3.219, 12.672], [9.359, 0.531, 8.887], [7.016, 2.098, 6.037], [4.957, 0.007, 6.138], [5.346, 5.989, 5.588], [6.513, 0.741, 8.507], [1.21, 9.049, 8.17], [5.143, 7.518, 6.198], [9.977, 2.309, 6.506], [5.538, 5.1, 15.39], [9.747, 0.364, 12.888], [1.014, 5.288, 13.506], [9.336, 6.486, 6.221], [7.905, 10.429, 8.525], [10.128, 1.89, 17.946], [2.366, 6.455, 7.415], [0.948, 1.643, 6.171], [5.651, 10.196, 12.278], [6.069, 1.093, 10.014], [7.331, 5.355, 7.286], [7.152, 8.565, 14.084], [8.602, 1.874, 5.697], [3.917, 3.811, 10.334], [1.222, 7.476, 7.96], [6.362, 3.542, 5.637], [3.753, 7.246, 7.061], [2.174, 0.802, 6.851], [5.954, 6.523, 11.062], [5.979, 4.816, 6.567], [10.334, 9.829, 8.446], [5.356, 10.391, 7.736], [4.13, 4.898, 9.163], [1.809, 9.721, 6.823], [1.822, 7.578, 14.59], [3.86, 3.437, 11.919], [3.577, 0.885, 6.03], [9.265, 1.076, 10.389], [4.349, 4.589, 12.974], [10.012, 0.013, 11.368], [8.545, 7.534, 8.416], [7.674, 5.484, 22.763], [7.27, 2.48, 19.416], [2.422, 6.603, 23.06], [9.774, 4.558, 17.847], [2.228, 1.248, 18.274], [9.424, 1.351, 23.061], [7.951, 6.175, 15.996], [7.671, 8.01, 22.571], [5.997, 6.598, 20.943], [4.172, 4.019, 24.16], [4.164, 2.763, 22.577], [5.922, 7.976, 24.523], [2.421, 1.354, 23.061], [9.034, 9.268, 20.378], [5.924, 6.602, 23.055], [4.171, 9.268, 24.158], [2.424, 5.169, 24.59], [0.498, 7.082, 18.786], [0.496, 10.145, 19.106], [0.669, 8.009, 22.574], [9.622, 10.269, 17.209], [0.284, 8.341, 20.385], [0.644, 1.782, 19.815], [5.925, 5.167, 24.584], [0.67, 2.76, 22.579], [6.486, 9.3, 19.976], [4.576, 9.678, 20.684], [5.923, 1.352, 23.06], [9.423, 2.724, 24.532], [2.42, 7.976, 24.529], [5.922, 10.416, 24.586], [2.423, 10.418, 24.588], [4.172, 0.237, 22.768], [7.672, 2.76, 22.576], [7.682, 10.421, 18.083], [4.509, 6.132, 19.503], [7.655, 0.696, 20.082], [7.716, 7.631, 20.443], [5.754, 9.345, 17.855], [1.263, 9.518, 16.87], [6.558, 5.006, 11.454], [0.672, 9.265, 24.159], [7.673, 9.264, 24.157], [9.423, 10.414, 24.588], [0.726, 6.056, 16.252], [3.589, 9.212, 16.977], [4.654, 8.064, 19.128], [9.175, 1.894, 14.081], [9.512, 6.825, 20.994], [7.673, 0.235, 22.77], [1.537, 5.219, 18.273], [3.044, 3.702, 20.963], [9.421, 7.973, 24.526], [9.43, 6.517, 17.35], [2.406, 1.669, 20.949], [7.674, 4.018, 24.156], [5.792, 0.841, 21.031], [9.421, 5.167, 24.586], [1.481, 3.613, 17.105], [0.673, 4.016, 24.163], [9.482, 1.391, 20.841], [5.921, 2.727, 24.528], [5.488, 0.204, 16.19], [0.673, 0.233, 22.768], [0.674, 5.482, 22.77], [2.421, 2.727, 24.533], [9.424, 6.601, 23.057], [4.164, 8.012, 22.574], [3.316, 5.837, 17.944], [4.171, 5.486, 22.769], [1.377, 3.714, 19.757], [2.791, 5.778, 20.665], [2.744, 9.04, 15.222], [7.659, 2.71, 12.866], [3.647, 0.502, 10.715], [2.179, 10.455, 14.482], [5.643, 1.943, 15.873], [6.168, 7.794, 16.667], [6.054, 3.543, 18.884], [5.707, 8.717, 13.177], [5.45, 2.675, 17.457], [9.906, 3.131, 15.496], [9.087, 8.436, 16.481], [4.636, 3.896, 19.911], [2.386, 10.026, 18.344], [4.31, 0.034, 18.901], [8.654, 5.432, 13.094], [4.355, 2.837, 14.907], [6.31, 5.956, 16.669], [7.255, 2.17, 15.277], [7.664, 7.911, 15.524], [8.126, 4.227, 12.021], [8.047, 7.033, 18.643], [2.971, 5.205, 15.152], [4.288, 8.781, 14.39], [6.051, 5.219, 18.257], [2.472, 9.212, 20.116], [9.406, 0.525, 15.536]]}, "structure_after_r2SCAN": {"cell_angstrom": [10.5, 10.5, 30.0], "elements": "O O O O Si O O Si Si Si O O Si O O O O Si Si O O O O O Si Si O Si O O O O O Si Si Si O Si Si Si Si O O O O O O Si O O O O O O O O O O Si Si Si O O Si O O Si O O O Si O O O Hf O O Hf O O O Hf O O Hf O Hf Hf O O O O Hf Hf Hf O O O Hf Hf O O O O O O O Hf Hf Hf Hf O O Hf Hf O O O O Hf O O Hf Hf O Hf O Hf O O O Hf O O O O O O Hf O O O O O W O O O W O Al Al O O O O W O O O Al O Al W O O O O O O", "tags": "01001011111001110110111010011010100000000111001001101010000100000110111021211212122221222112111221122222221111111222111112112112121212122222121111111111111111111111111111", "positions_angstrom": [[6.782, 2.084, 7.65], [9.397, 9.016, 10.784], [2.41, 1.189, 8.447], [6.141, 0.869, 5.41], [1.73, 5.834, 14.742], [6.708, 7.78, 6.678], [5.33, 7.194, 12.28], [10.578, 2.997, 16.866], [10.221, 5.136, 9.916], [4.428, 4.358, 14.507], [2.359, 3.043, 12.297], [4.824, 8.987, 5.531], [7.979, 6.825, 7.096], [4.906, 2.114, 12.11], [4.91, 6.151, 9.874], [9.808, 6.581, 10.476], [10.348, 5.186, 8.332], [2.372, 0.26, 9.856], [8.737, 7.711, 10.039], [9.706, 1.882, 8.052], [1.121, 0.302, 10.901], [7.254, 7.385, 10.597], [8.991, 4.112, 10.308], [5.014, 4.557, 7.847], [5.154, 0.737, 11.29], [10.426, 5.354, 6.716], [1.465, 5.712, 6.264], [1.009, 3.948, 12.314], [2.292, 9.234, 9.345], [2.702, 5.34, 8.542], [0.954, 4.626, 10.829], [10.083, 3.88, 6.16], [10.162, 3.092, 12.592], [9.359, 0.531, 8.887], [7.016, 2.098, 6.037], [4.957, 0.007, 6.138], [5.346, 5.989, 5.588], [6.513, 0.741, 8.507], [1.21, 9.049, 8.17], [5.143, 7.518, 6.198], [9.977, 2.309, 6.506], [5.72, 4.837, 15.294], [9.821, 0.234, 12.864], [1.106, 5.12, 13.454], [9.336, 6.486, 6.221], [7.905, 10.429, 8.525], [10.336, 1.625, 17.806], [2.366, 6.455, 7.415], [0.948, 1.643, 6.171], [5.7, 10.111, 12.257], [6.11, 1.072, 10.023], [7.331, 5.355, 7.286], [7.268, 8.452, 14.009], [8.602, 1.874, 5.697], [3.946, 3.756, 10.288], [1.222, 7.476, 7.96], [6.362, 3.542, 5.637], [3.753, 7.246, 7.061], [2.174, 0.802, 6.851], [5.989, 6.465, 11.044], [5.979, 4.816, 6.567], [10.334, 9.829, 8.446], [5.356, 10.391, 7.736], [4.13, 4.898, 9.163], [1.809, 9.721, 6.823], [1.875, 7.463, 14.424], [3.9, 3.338, 11.856], [3.577, 0.885, 6.03], [9.295, 1.023, 10.407], [4.42, 4.477, 12.9], [10.075, -0.064, 11.33], [8.545, 7.534, 8.416], [7.892, 5.074, 22.587], [7.474, 2.172, 19.253], [2.64, 6.193, 22.884], [9.962, 4.305, 17.696], [2.424, 0.986, 18.118], [9.642, 0.942, 22.885], [8.143, 5.931, 15.821], [7.89, 7.6, 22.395], [6.213, 6.248, 20.779], [4.39, 3.609, 23.984], [4.382, 2.353, 22.401], [6.14, 7.566, 24.347], [2.64, 0.944, 22.885], [9.229, 8.94, 20.213], [6.142, 6.192, 22.879], [4.389, 8.858, 23.982], [2.643, 4.759, 24.414], [0.694, 6.809, 18.638], [0.706, 9.879, 19.004], [0.887, 7.6, 22.398], [9.77, 10.031, 17.028], [0.478, 8.023, 20.24], [0.838, 1.491, 19.679], [6.143, 4.758, 24.407], [0.888, 2.35, 22.402], [6.68, 8.972, 19.779], [4.773, 9.314, 20.516], [6.141, 0.942, 22.884], [9.641, 2.314, 24.355], [2.638, 7.566, 24.353], [6.14, 10.006, 24.41], [2.641, 10.008, 24.411], [4.39, -0.173, 22.591], [7.89, 2.35, 22.399], [7.85, 10.137, 17.926], [4.704, 5.824, 19.364], [7.849, 0.379, 19.914], [7.915, 7.31, 20.261], [5.917, 9.086, 17.674], [1.412, 9.3, 16.732], [6.611, 4.945, 11.388], [0.89, 8.855, 23.982], [7.891, 8.854, 23.98], [9.641, 10.005, 24.412], [0.935, 5.862, 16.152], [3.728, 8.951, 16.859], [4.838, 7.75, 18.973], [9.198, 1.762, 13.98], [9.708, 6.488, 20.825], [7.891, -0.175, 22.593], [1.718, 4.939, 18.125], [3.268, 3.362, 20.815], [9.64, 7.563, 24.35], [9.628, 6.27, 17.172], [2.613, 1.325, 20.783], [7.892, 3.608, 23.98], [6.0, 0.49, 20.865], [9.64, 4.757, 24.409], [1.656, 3.36, 16.929], [0.891, 3.606, 23.986], [9.675, 1.055, 20.683], [6.139, 2.317, 24.352], [5.58, 0.024, 16.062], [0.891, -0.177, 22.592], [0.893, 5.072, 22.593], [2.639, 2.317, 24.357], [9.642, 6.191, 22.88], [4.382, 7.602, 22.397], [3.511, 5.505, 17.826], [4.39, 5.076, 22.592], [1.616, 3.41, 19.605], [3.007, 5.464, 20.567], [2.823, 8.894, 15.107], [7.681, 2.604, 12.789], [3.696, 0.434, 10.688], [2.32, 10.35, 14.402], [5.689, 1.778, 15.772], [6.361, 7.529, 16.528], [6.272, 3.268, 18.759], [5.801, 8.623, 13.141], [5.527, 2.433, 17.388], [10.033, 2.908, 15.378], [9.281, 8.184, 16.304], [4.869, 3.598, 19.806], [2.565, 9.761, 18.223], [4.477, -0.272, 18.78], [8.714, 5.318, 13.05], [4.378, 2.688, 14.836], [6.528, 5.699, 16.546], [7.3, 2.062, 15.202], [7.847, 7.671, 15.357], [8.158, 4.134, 11.968], [8.235, 6.718, 18.467], [3.164, 5.177, 15.052], [4.389, 8.63, 14.327], [6.258, 4.938, 18.126], [2.665, 8.883, 19.968], [9.387, 0.347, 15.436]]}, "run_times": ["melt and quench of 2 cells with the learned potential PET-MAD, 64 runs (170 atoms): 2,884 to 5,459 s each on 4 vCPUs (AMD EPYC).", "r²SCAN relaxation, 127 runs (170 atoms): 126 to 1,342 s each on 16 vCPUs (AMD EPYC, Intel Xeon).", "HSE06 single point, 4 runs (170 atoms): 478 to 1,537 s each on 16 vCPUs (AMD EPYC, Intel Xeon)."]}